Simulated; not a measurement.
{"formula": "Na2LaBiTe4", "space_group": "P2/m", "property": "spin–orbit splittings at the band edges", "method": {"name": "r²SCAN with spin–orbit coupling", "program": "dft", "known_error": "In our tests on 11 semiconductors with no atom heavier than tellurium, r²SCAN's split-off energies were typically 5% under the measured ones (in Carrier and Wei, arXiv:cond-mat/0403409), while its gaps are usually too narrow, and its spin splittings have had only one test against measurement (Sakano et al., arXiv:1205.3005)."}, "notes": ["The bands, and so the gap, were made self-consistent with spin–orbit coupling, with no atom moved.", "The crystal has an inversion, which with time reversal keeps every level twofold, so no band's spins are split.", "Coordinates of k are in the reciprocal axes of the conventional cell.", "The remaining notes are on the crystal's structure and ground state.", "Without spin–orbit coupling, the gap in r²SCAN+rVV10 of a compound of Pb, Bi or Po can be far wider than the real one, as it is in PbTe and Bi₂Te₃.", "With spin–orbit coupling a gap in r²SCAN+rVV10 is usually too narrow, so it needn't be nearer the real one than the gap without."], "structure": {"cell": {"a": 7.867, "b": 4.541, "c": 7.892, "beta": 109.42}, "sites": [["Na", "1a", 0, 0, 0], ["Na", "1e", 0.5, 0.5, 0], ["La", "1f", 0, 0.5, 0.5], ["Bi", "1g", 0.5, 0, 0.5], ["Te", "2m", 0.2544, 0, 0.745], ["Te", "2n", 0.2592, 0.5, 0.2574]], "relaxed_in": "r²SCAN+rVV10", "starting_structure": "a calculated one from the Alexandria database"}, "values": {"r²SCAN_gap_without_the_coupling_eV": 1.61, "r²SCAN_gap_with_the_coupling_eV": 1.14, "valence_top_at": "Γ", "conduction_bottom_at": "zone-boundary point k = (0.5, 0, 0)", "valence_spin_splitting_meV": 0, "valence_spin_splitting_coefficient_α_eV_Å": 0, "conduction_spin_splitting_meV": 0, "conduction_spin_splitting_coefficient_α_eV_Å": 0}, "ground_state": {"method": "r²SCAN+rVV10", "program": "dft", "energy_above_hull_meV_per_atom": 11, "magnetic_order": "none"}, "notes_on_the_results": {"notes": ["Without the coupling, the valence edge at the zone-boundary point k = (0, 0.5, 0) has three levels within 989 meV. With it, the second pair of levels there lies 423 meV lower than the first, and the third 1.14 eV lower. The closest fit to one threefold level has a split-off energy of 503 meV. That doesn't count as a value, since levels so far apart may be unrelated, and fit by chance.", "Without the coupling, the conduction edge isn't a threefold level that lies clear of the other bands, so it gets no split-off energy."]}, "run_times": {"this_property": ["r²SCAN single point, 2 runs (8 atoms): 13 s (32 k-points) and 22 s (128 k-points) on 4 vCPUs (Intel Xeon).", "r²SCAN single point with band energies, 2 runs (8 atoms, 32 k-points): 15 s (bands at 24 k-points) and 30 s (bands at 94 k-points) on 4 vCPUs (Intel Xeon).", "r²SCAN+SOC single point with band energies (8 atoms, 32 k-points, with a search for the band edges over many further k-points): 9 s on 16 vCPUs (AMD EPYC).", "Together these used 7.7 vCPU-minutes."]}}